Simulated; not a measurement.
{"formula": "CeAcSbO2", "space_group": "I4mm", "property": "band gap", "method": {"name": "HSE06, without phonons or spin–orbit coupling", "program": "dft", "known_error": "In our tests HSE06 left no gap in two magnets that are measured to have one of about 1 eV or more."}, "notes": ["The calculation keeps the crystal's symmetry, so it could miss a gap that needs orbitals or charges to order, or atoms to pair.", "The remaining notes are on the crystal's structure and ground state.", "r²SCAN leaves the 4f electron of trivalent Ce at the Fermi level, which can make an insulator a metal. A partly filled 4f shell has several states in r²SCAN, and a calculation can end in one that is up to 0.1 eV per atom above the lowest.", "Without a U, r²SCAN can turn an insulating oxide or halide with moments into a metal.", "r²SCAN can give a metal moments that are too large, or that the real one lacks, and can choose the wrong order."], "caution": "The crystal's structure or ground state is in some doubt; see the notes after the results.", "values": {"band_gap_eV": 0.0, "sizes_of_the_largest_moments_within_atomic_spheres_μB": {"Ce": 0.85}}, "structure": {"cell": {"a": 4.083, "c": 13.68}, "sites": [["Ce", "2a", 0, 0, 0], ["Ac", "2a", 0, 0, 0.3162], ["Sb", "2a", 0, 0, 0.6525], ["O", "4b", 0, 0.5, 0.4179]], "relaxed_in": "r²SCAN", "starting_structure": "a calculated one from the Alexandria database"}, "ground_state": {"method": "r²SCAN", "program": "dft", "energy_above_hull_meV_per_atom": 9, "band_gap_eV": 0.0, "band_gap_with_spin_orbit_eV": 0.0, "magnetic_order": "antiferromagnetic"}, "notes_on_the_results": {"notes": ["The remaining notes are on the crystal's structure and ground state.", "In its magnetic order, a distortion strains the crystal by up to 0.4%, which is averaged out in the structure that is given."]}, "run_times": {"this_property": ["HSE06 single point with band energies, 2 runs (10 atoms, 80 k-points, bands at 5 k-points, spin-polarised): 11 to 24 min each on 32 vCPUs.", "PBEsol+U single point, 2 runs (10 atoms, 12 k-points, spin-polarised): 16 to 26 s each on 4 vCPUs (AMD EPYC).", "PBEsol+U search for the lowest filling of the orbitals (10 atoms, 12 k-points, spin-polarised, light settings): 58 s on 4 vCPUs (AMD EPYC).", "Together these used 18 vCPU-hours."]}}